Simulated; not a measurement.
{"formula": "Yb4Mg4Fe3H22", "space_group": "P-43m", "property": "Mössbauer parameters", "of": {"nucleus": "57Fe"}, "method": {"name": "r²SCAN", "program": "dft", "known_error": "In our tests its isomer shifts missed 37 measured ones by 0.07 mm/s on average, and its splittings were typically a quarter off, but far more in FeSi, FeP and FeSe and where d orbitals are nearly degenerate."}, "notes": ["The parameters are for atoms at rest. Velocities are for the γ ray of 14.41 keV. The splitting has the sign of eQVzz, for the excited level's tabulated quadrupole moment Q of +160 mb (Stone, IAEA, INDC(NDS)-0833, 2021).", "The isomer shift is against α-iron, at room temperature, from the density at the nucleus by a straight line that is fitted to the measured shifts of 37 sites.", "Spin–orbit coupling is left out, which can move the gradients at and beside Yb. In our tests it moved some heavy elements' by next to nothing, and Bi's in Bi₂Se₃ by over half.", "The remaining notes are on the crystal's structure and ground state.", "r²SCAN binds trivalent Yb too weakly, by about 0.6 eV for each Yb atom beyond its usual error, and divalent YbCl₂ by 0.4, in our tests against measurement."], "caution": "The crystal's structure or ground state is in some doubt; see the notes after the results.", "values": {"sites": {"Fe": {"isomer_shift_mm_per_s": 0.0, "quadrupole_splitting_mm_per_s": 0.12, "Vzz_1e21_V_per_m2": 0.74, "asymmetry": 0, "Vzz_axis": "along ⟨100⟩ (towards a neighbouring H)"}}}, "structure": {"cell": {"a": 6.573}, "sites": [["Yb", "4e", 0.2078, 0.2078, 0.2078], ["Mg", "4e", 0.712, 0.712, 0.712], ["Fe", "3c", 0, 0.5, 0.5], ["H", "4e", 0.8745, 0.8745, 0.8745], ["H", "6g", 0.2382, 0.5, 0.5], ["H", "12h", 0.2597, 0.5, 0]], "relaxed_in": "r²SCAN", "starting_structure": "a calculated one from the Materials Project"}, "ground_state": {"method": "r²SCAN", "program": "dft", "energy_above_hull_meV_per_atom": 0, "magnetic_order": "none"}, "notes_on_the_results": {"notes": ["By Löwdin's projections, Fe's d orbitals hold 7.22 electrons, and dxy + dx²−y² − (dxz + dyz)/2 − dz² is 0.00, with z along the axis of Vzz. These counts move charge from anions to cations, so they compare only between sites with like neighbours, and to about 0.03 electron. A positive imbalance makes Vzz more positive, but uneven p orbitals, which aren't counted, often outweigh it.", "The remaining notes are on the crystal's structure and ground state.", "r²SCAN puts ytterbium's filled 4f states too high, which often closes a gap. In that functional the crystal's electrons nearly fill whole bands, so the real one may well be a semiconductor.", "Spin–orbit coupling takes the ground state's density of states at the Fermi level from 0.16 to 2.80 per eV per atom. So large a change may come from a sharp peak, and is then unreliable."]}, "run_times": {"this_property": ["r²SCAN single point with electric field gradients (33 atoms, 500 k-points): 16 s on 16 vCPUs (AMD EPYC).", "r²SCAN single point with electric field gradients (33 atoms, 256 k-points): 32 s on 4 vCPUs (AMD EPYC).", "r²SCAN single point (33 atoms, 500 k-points): 23 s on 16 vCPUs (AMD EPYC).", "Together these used 13 vCPU-minutes."]}}